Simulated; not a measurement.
{"formula": "Ba2CrTaO6", "space_group": "P6_3/mmc", "property": "phonon spectrum", "method": {"name": "harmonic phonons by finite displacements in r²SCAN+U", "program": "The DFT code for the forces and phonopy 4.13 for the interpolation, with our own scripts for the force constants and sums", "known_error": "In our tests of r²SCAN on magnetic insulators, mostly with a U, the highest optical frequency at Γ, without any longitudinal shift, was typically 1% from the measured one and at worst 35% (17 crystals), and the entropy, which lacks the spins' part, up to 22% too low (4)."}, "notes": ["The force constants are from frozen waves at 6 distinct wavevectors, on a superlattice that is at least 11 Å across.", "Its magnetic state has less symmetry than its space group, as has any distortion that comes with it, which can split modes, and where it makes two kinds of one named point, the softer is listed.", "The LO–TO splitting is from Born charges and ε∞ found by perturbation theory with PBEsol+U, on the crystal as relaxed in PBEsol+U, with a U of 2.8 eV on Cr, so the longitudinal modes and the highest frequency are less sure than the rest.", "The sums over the modes are given whether or not the crystal survives to each temperature, and leave out anharmonicity, thermal expansion and the spins' part.", "An instability between the calculated wavevectors could be missed, as could a weak one to a uniform strain.", "The Debye temperature is that of a Debye spectrum with the same mean frequency, and can lie far from the usual one, which rests on the sound waves.", "The dispersion's lines are in the reciprocal axes of the conventional cell, and run from Γ up to the wave that doubles the primitive cell. A point with * is interpolated, which is least sure for the lowest branches, and can make a real mode imaginary. At ζ = 0 the longitudinal modes have their shift for that direction. The moments make some equivalent directions unlike. Each line is only one of those, and its indices don't say which. Only the lowest and the highest modes are listed, and … stands for the rest.", "The values leave out spin–orbit coupling.", "The remaining notes are on the crystal's structure and ground state.", "In our tests on oxides, the gap in r²SCAN with a U missed measured ones by 0.5 eV on average, and was about as often too wide as too narrow.", "r²SCAN+U can choose the wrong magnetic order, or give one to a crystal that really has none."], "structure": {"cell": {"a": 5.749, "c": 18.85}, "sites": [["Ba", "2a", 0, 0, 0], ["Ba", "2c", "1/3", "2/3", 0.25], ["Ba", "4f", "1/3", "2/3", 0.6416], ["Cr", "4e", 0, 0, 0.1829], ["Ta", "4f", "1/3", "2/3", 0.064], ["O", "6g", 0.5, 0, 0], ["O", "6h", 0.8496, 0.6992, 0.25], ["O", "12k", 0.1699, 0.3398, 0.1209]], "relaxed_in": "r²SCAN+U (U = 1 eV on Cr)", "starting_structure": "a calculated one from the Materials Project"}, "values": {"has_imaginary_modes": false, "highest_frequency_cm-1": 837, "optical_frequencies_at_gamma_cm-1": [50, 50, 64, 64, 90, 90, 90, 94, 96, 98, 98, 105, 108, 108, 112, 113, 115, 115, 115, 119, 119, 124, 136, 136, 136, 136, 136, 141, 141, 145, 148, 148, 158, 158, 162, 162, 174, 175, 177, 202, 206, 206, 214, 214, 222, 222, 222, 228, 233, 234, 234, 244, 265, 270, 270, 282, 282, 283, 290, 291, 291, 291, 292, 302, 304, 311, 312, 317, 369, 369, 372, 373, 373, 373, 394, 394, 396, 396, 405, 417, 418, 418, 418, 418, 428, 428, 428, 428, 435, 444, 455, 492, 517, 517, 525, 525, 531, 531, 540, 541, 593, 594, 599, 600, 601, 602, 605, 606, 611, 621, 622, 651, 721, 778, 781, 836, 837], "frequencies_at_zone_boundary_cm-1": {"A": [30, 30, 30, 30, 54, 54, 79, 79, 79, 79, 98, 98, 103, 103, 103, 103, 111, 111, 113, 113, 117, 117, 117, 117, 137, 137, 137, 137, 141, 141, 143, 143, 143, 143, 154, 154, 161, 161, 161, 161, 185, 185, 204, 204, 209, 209, 209, 209, 228, 228, 229, 229, 238, 238, 254, 254, 276, 276, 276, 276, 287, 287, 291, 291, 292, 292, 307, 307, 308, 308, 369, 369, 372, 372, 373, 373, 395, 395, 395, 395, 405, 405, 418, 418, 418, 418, 428, 428, 428, 428, 428, 428, 451, 451, 520, 520, 520, 520, 537, 537, 537, 537, 596, 596, 596, 596, 604, 604, 605, 605, 611, 611, 622, 622, 719, 719, 780, 780, 836, 836], "M": [78, 78, 83, 83, 85, 87, 92, 93, 96, 97, 99, 99, 100, 100, 102, 104, 104, 104, 105, 107, 115, 119, 119, 126, 127, 138, 142, 145, 146, 153, 156, 156, 163, 166, 168, 171, 172, 187, 191, 196, 207, 207, 211, 212, 225, 226, 227, 230, 238, 243, 247, 252, 255, 259, 262, 266, 275, 280, 289, 297, 299, 305, 307, 312, 313, 315, 318, 345, 345, 347, 352, 358, 363, 375, 376, 377, 377, 380, 382, 397, 398, 400, 400, 402, 410, 418, 428, 428, 450, 451, 452, 454, 462, 463, 483, 486, 512, 512, 518, 521, 524, 531, 536, 542, 561, 566, 593, 599, 606, 607, 609, 611, 683, 683, 713, 716, 790, 792, 814, 815], "L": [78, 78, 83, 83, 86, 86, 93, 93, 97, 97, 100, 100, 101, 101, 101, 101, 104, 104, 106, 106, 117, 117, 123, 123, 132, 132, 143, 143, 154, 154, 154, 154, 165, 165, 167, 167, 177, 177, 199, 199, 201, 201, 215, 215, 222, 222, 234, 234, 240, 240, 243, 243, 264, 264, 270, 270, 274, 274, 283, 283, 304, 304, 307, 307, 316, 316, 336, 336, 346, 346, 349, 349, 371, 371, 377, 377, 378, 378, 392, 392, 398, 398, 402, 402, 414, 414, 428, 428, 450, 450, 454, 454, 462, 462, 484, 484, 514, 514, 515, 515, 532, 532, 537, 537, 564, 564, 595, 595, 608, 608, 609, 609, 683, 683, 715, 715, 791, 791, 815, 815]}, "dispersion_cm-1": {"(ζ, 0, 0)": {"ζ = 0": [0, 0, 0, 50, 50, 64, 64, 90, 90, 90, 94, 96, 98, 98, 105, 108, 108, 112, 113, 115, "…", 721, 778, 781, 836, 837], "ζ = 1/4*": [53, 54, 69, 70, 75, 76, 85, 90, 93, 95, 97, 98, 99, 100, 107, "…", 716, 784, 787, 826, 828], "ζ = 1/2": [78, 78, 83, 83, 85, 87, 92, 93, 96, 97, 99, 99, 100, 100, 102, "…", 716, 790, 792, 814, 815]}, "(ζ, ζ, 0)": {"ζ = 0": [0, 0, 0, 50, 50, 64, 64, 90, 90, 90, 94, 96, 98, 98, 105, 108, 108, 112, 113, 115, "…", 721, 778, 781, 836, 837], "ζ = 1/3*": [79, 80, 80, 81, 82, 84, 92, 96, 96, 98, 98, 99, 99, 100, 104, "…", 722, 800, 802, 802, 803], "ζ = 1/2": [78, 78, 83, 83, 85, 87, 92, 93, 96, 97, 99, 99, 100, 100, 102, "…", 716, 790, 792, 814, 815]}, "(0, 0, ζ)": {"ζ = 0": [0, 0, 0, 50, 50, 64, 64, 90, 90, 90, 96, 98, 98, 99, 108, 108, 110, 112, 113, 115, 115, 115, "…", 721, 778, 781, 836, 837], "ζ = 1/4*": [15, 15, 28, 43, 43, 70, 70, 77, 86, 86, 97, 99, 100, 100, 106, 106, 110, 112, 112, "…", 722, 779, 781, 836, 837], "ζ = 1/2": [30, 30, 30, 30, 54, 54, 79, 79, 79, 79, 98, 98, 103, 103, 103, 103, 111, 111, 113, 113, 117, 117, 117, 117, 137, 137, 137, 137, 141, 141, 143, 143, 143, 143, 154, 154, 161, 161, "…", 611, 611, 622, 622, 719, 719, 780, 780, 836, 836]}}, "density_of_states": {"bin_width_cm-1": 50, "percent_of_modes": [0, 10, 15, 9, 9, 9, 7, 8, 9, 4, 6, 4, 3, 2, 2, 2, 2]}, "mean_frequency_cm-1": 321, "mean_frequency_by_element_cm-1": {"Ba": 111, "Cr": 314, "Ta": 185, "O": 416}, "debye_temperature_of_the_mean_frequency_K": 617, "widest_gap_cm-1": 56, "branch_groups": [{"branches": 94, "range_cm-1": [0, 465], "kinetic_energy_percent": {"O": 51, "Ba": 25, "Ta": 12, "Cr": 11}}, {"branches": 22, "range_cm-1": [472, 722], "kinetic_energy_percent": {"O": 92}}, {"branches": 4, "range_cm-1": [778, 837], "kinetic_energy_percent": {"O": 99}}], "zero_point_energy_meV_per_atom": 59.8, "vibrational_free_energy_meV_per_atom": {"50 K": 60, "100 K": 58, "200 K": 47, "298 K": 28, "600 K": -67, "1000 K": -249}, "vibrational_entropy_J_per_K_mol_atoms": {"50 K": 1.6, "100 K": 5.9, "200 K": 14.8, "298 K": 22.0, "600 K": 37.4, "1000 K": 49.6}, "isochoric_heat_capacity_J_per_K_mol_atoms": {"50 K": 3.7, "100 K": 9.2, "200 K": 16.3, "298 K": 19.9, "600 K": 23.4, "1000 K": 24.4}, "isochoric_specific_heat_at_298_K_J_per_g_K": 0.33, "mean_on_site_force_constant_N_per_m": {"Ba": 114, "Cr": 350, "Ta": 485, "O": 192}, "rms_displacement_along_one_axis_at_298_K_Å": {"Ba": 0.075, "Cr": 0.056, "Ta": 0.051, "O": 0.078}, "rms_displacement_along_one_axis_at_0_K_Å": {"Ba": 0.035, "Cr": 0.036, "Ta": 0.025, "O": 0.056}, "rms_displacement_by_axis_at_298_K_Å": {"Ba": {"c": 0.077, "perpendicular to c": 0.073}, "Cr": {"c": 0.054, "perpendicular to c": 0.057}, "Ta": {"c": 0.05, "perpendicular to c": 0.051}, "O": {"c": 0.078, "perpendicular to c": 0.079}}}, "ground_state": {"method": "r²SCAN+U", "program": "dft", "energy_above_hull_meV_per_atom": 0, "magnetic_order": "antiferromagnetic"}, "notes_on_the_results": {"notes": ["The optical frequencies at Γ are without the shift of the longitudinal modes, which takes none above the highest.", "The zone's boundary is listed only where a wave doubles the cell. The softest mode there has 47% of its kinetic energy on Ba, 31% on Ta and 15% on O, and moves the atoms mostly perpendicular to c.", "The forces are those of its calculated antiferromagnetic order at 0 K."]}, "run_times": {"this_property": ["r²SCAN+U single point, 163 runs (spin-polarised): from 89 s (80 atoms, 32 k-points) to 13 min (160 atoms, 16 k-points) on 16 vCPUs (AMD EPYC), summing to 11 h.", "PBEsol+U single point, 2 runs (80 atoms, spin-polarised): 22 s (8 k-points) and 1.8 min (48 k-points) on 16 vCPUs (AMD EPYC).", "PBEsol+U relaxation (80 atoms, 8 k-points, spin-polarised, 7 steps): 43 s on 16 vCPUs (AMD EPYC).", "PBEsol+U single point with band energies, 2 runs (80 atoms, 48 k-points, spin-polarised): 2.5 min (bands at 37 k-points) and 3.4 min (bands at 40 k-points) on 16 vCPUs (AMD EPYC).", "PBEsol+U DFPT permittivity and Born charges with their ground state (80 atoms, 16 k-points, 64-point k-mesh for the field's response in a reduced basis, spin-polarised): 47 min on 32 vCPUs (Intel Xeon).", "phonopy, phonon spectrum and thermal properties from given force constants (40 atoms): 10 s on 4 vCPUs (AMD EPYC).", "phonopy, phonon density of states from given force constants (40 atoms): 5 s on 4 vCPUs (AMD EPYC).", "phonopy, phonon dispersion from given force constants (40 atoms): 2 s on 4 vCPUs (Intel Xeon).", "Together these used 196 vCPU-hours."]}}